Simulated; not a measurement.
{"formula": "SrBi2SnS6", "space_group": "R3", "property": "Mössbauer parameters", "of": {"nucleus": "119Sn"}, "method": {"name": "r²SCAN+rVV10", "program": "dft", "known_error": "In our tests its isomer shifts missed 27 measured ones by 0.12 mm/s on average, and its splittings were typically a quarter off, and too large for tin(II)."}, "notes": ["The parameters are for atoms at rest. Velocities are for the γ ray of 23.87 keV. The splitting has the sign of eQVzz, for the excited level's tabulated quadrupole moment Q of −132 mb (Stone, IAEA, INDC(NDS)-0833, 2021).", "The isomer shift is against CaSnO₃ or SnO₂, from the density at the nucleus by a straight line that is fitted to the measured shifts of 27 sites. How well it ranks similar crystals hasn't been tested.", "Spin–orbit coupling is left out, which can move the gradients at and beside Bi and Sn. In our tests it moved some heavy elements' by next to nothing, and Bi's in Bi₂Se₃ by over half.", "The remaining notes are on the crystal's structure and ground state.", "Without spin–orbit coupling, the gap in r²SCAN+rVV10 of a compound of Pb, Bi or Po can be far wider than the real one, as it is in PbTe and Bi₂Te₃.", "With spin–orbit coupling a gap in r²SCAN+rVV10 is usually too narrow, so it needn't be nearer the real one than the gap without."], "values": {"sites": {"Sn": {"isomer_shift_mm_per_s": 1.1, "quadrupole_splitting_mm_per_s": 0.01, "Vzz_1e21_V_per_m2": -0.149, "asymmetry": 0, "Vzz_axis": "along c"}}}, "structure": {"cell": {"a": 7.027, "c": 18.532}, "sites": [["Sr", "3a", 0, 0, 0], ["Bi", "3a", 0, 0, 0.2047], ["Bi", "3a", 0, 0, 0.7132], ["Sn", "3a", 0, 0, 0.5136], ["S", "9b", 0.0382, 0.3371, 0.1102], ["S", "9b", 0.0629, 0.6836, 0.272]], "relaxed_in": "r²SCAN+rVV10", "starting_structure": "a calculated one from the Alexandria database"}, "ground_state": {"method": "r²SCAN+rVV10", "program": "dft", "energy_above_hull_meV_per_atom": 90, "magnetic_order": "none"}, "notes_on_the_results": {"notes": ["By Löwdin's projections, Sn's valence shell holds 1.17 s and 1.94 p electrons, of which the p orbital along the axis of Vzz holds 0.65 electrons, and the two across it 0.65 each on average. These counts move charge from anions to cations, so they compare only between sites with like neighbours, and to about 0.03 electron. In our tests an imbalance of under 0.2 electron followed the gradient poorly. In a few test crystals an s electron was worth about +3.6 mm/s of shift, and a p electron −0.4."]}, "run_times": {"this_property": ["r²SCAN+rVV10 single point with electric field gradients (10 atoms, 162 k-points): 35 s on 4 vCPUs (AMD EPYC).", "r²SCAN+rVV10 single point (10 atoms, 162 k-points): 33 s on 4 vCPUs (AMD EPYC).", "Together these used 4.5 vCPU-minutes."]}}